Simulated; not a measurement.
{"formula": "Hf2Ta3Ir", "space_group": "P6_3/mmc", "property": "relaxed structure and formation energy", "method": {"name": "r²SCAN", "program": "our DFT code", "known_error": "On alloys and other crystals with few anions or none in our tests, it missed measured formation enthalpies by 0.05 eV per atom and volumes by 1.5% on average. Its competing phases and elements may have used any of our builds. Put on one zero, their energies agreed within 0.13 meV per atom in nine of ten, but about one magnetic run in fifty ended in another state."}, "notes": ["A learned potential took the relaxation's first steps, and DFT finished it. No distortion of lower symmetry was looked for, except any that an order of spins or orbitals brings, so the crystal may be unstable against one.", "The values with spin–orbit coupling rest on a further run, with no atom moved. All the others leave it out. In our tests on six compounds, our DFT code and VASP differed by 0.01 eV per atom on average in the coupling's effect on the formation energy.", "The hull is built from a list of measured and predicted phases of these elements, in the same method. Most of those were relaxed by a learned potential and then loosely by DFT, which in a few left the potential's cell as it was.", "In our tests the cohesive energies of 22 transition metals missed by 0.4 eV per atom on average, and a compound carries its elements' errors in proportion.", "The states at the Fermi level are averaged over about 0.1 eV.", "The formation energy is relative to hcp Hf, bcc Ta and fcc Ir.", "Our list of phases has no other structure of this formula, so none was compared."], "structure": {"cell": {"a": 5.529, "c": 8.601}, "sites": [["Hf", "4f", "1/3", "2/3", 0.0594], ["Ta", "6h", 0.831, 0.662, 0.25], ["Ir", "2a", 0, 0, 0]], "relaxed_in": "r²SCAN", "before_relaxation": {"source": "a guess, made by putting other elements into another crystal's structure, and relaxing or resizing it with learned potentials", "space_group": "P6_3/mmc", "cell": {"a": 5.546, "c": 8.571}, "sites": [["Hf", "4f", "1/3", "2/3", 0.0649], ["Ta", "6h", 0.8292, 0.6584, 0.25], ["Ir", "2a", 0, 0, 0]]}}, "values": {"formation_energy_eV_per_atom": -0.416, "energy_above_hull_meV_per_atom": 0, "cohesive_energy_eV_per_atom": 7.7, "band_gap_eV": 0.0, "states_at_fermi_level_per_eV_per_atom": 0.54, "unenhanced_sommerfeld_coefficient_mJ_per_K2_per_mol_of_atoms": 1.27, "density_g_per_cm3": 15.93, "volume_Å3_per_atom": 18.98, "magnetic_order": "none", "formation_energy_with_spin_orbit_eV_per_atom": -0.429, "band_gap_with_spin_orbit_eV": 0.0, "states_at_fermi_level_with_spin_orbit_per_eV_per_atom": 0.56, "dimensions_of_bonding": 3, "is_polar": false, "nearest_neighbours_Å": {"Ta–Ir": 2.69, "Hf–Ta": 3.09}, "neighbours": {"Hf": "9 Ta (3 at 3.09 and 6 at 3.21 Å), 3 Ir at 3.23 Å and 4 Hf (1 at 3.28 and 3 at 3.35 Å)", "Ta": "2 Ir at 2.69 Å, 4 Ta (2 at 2.73 and 2 at 2.80 Å) and 6 Hf (2 at 3.09 and 4 at 3.21 Å) [icosahedron]", "Ir": "6 Ta at 2.69 Å and 6 Hf at 3.23 Å [icosahedron]"}, "lowest_mixture_of_other_formulas": [{"formula": "Hf2Ir", "space_group": "Pnma", "share_of_atoms": 0.5, "formation_energy_eV_per_atom": -0.812, "structure_is_from": "OQMD"}, {"formula": "Ta", "space_group": "P-42_1m", "share_of_atoms": 0.5, "formation_energy_eV_per_atom": -0.01, "lies_below_the_elements_reference": true, "structure_is_from": "the Materials Project"}], "energy_above_that_mixture_meV_per_atom": -5}, "notes_on_the_results": {"notes": ["The relaxed crystal is itself among the listed phases, one built by analogy with a form of Hf₂IrAl₃.", "No lower state came from starting with parallel spins."]}, "run_times": {"relaxation_and_ground_state": ["The learned potential PET-MAD, first guess at the structure, which DFT may not use (12 atoms): 11 s on 4 vCPUs (AMD EPYC).", "Our DFT code, r²SCAN single point, 5 runs (12 atoms): from 10 s (196 k-points, light settings) to 20 s (486 k-points) on 4 vCPUs (AMD EPYC), summing to 77 s.", "Our DFT code, r²SCAN relaxation, 2 runs (12 atoms): 11 s (245 k-points, 5 steps) and 13 s (486 k-points, 4 steps) on 16 vCPUs (AMD EPYC).", "Our DFT code, r²SCAN single point with band energies (12 atoms, 245 k-points, bands at 95 k-points): 8 s on 16 vCPUs (AMD EPYC).", "Our DFT code, r²SCAN single point with density of states (12 atoms, 108 k-points, 864-point k-mesh for the density of states): 22 s on 4 vCPUs (AMD EPYC).", "Our DFT code, r²SCAN+SOC single point with density of states (12 atoms, 108 k-points, 864-point k-mesh for the density of states): 28 s on 16 vCPUs (AMD EPYC).", "Together these used 23 vCPU-minutes."]}}